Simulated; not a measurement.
{"formula": "FePdBr5", "space_group": "C2/c", "property": "relaxed structure and formation energy", "method": {"name": "r²SCAN+U+rVV10 (U = 2.5 eV on Fe)", "program": "dft", "known_error": "On oxides and halides with a U in our tests, it missed measured formation enthalpies by 0.03 eV per atom and volumes by 2% on average. Its competing phases and elements may have used any of our builds. Put on one zero, their energies agreed within 0.13 meV per atom in nine of ten, but about one magnetic run in fifty ended in another state."}, "notes": ["A learned potential took the relaxation's first steps, and DFT finished it. No distortion of lower symmetry was looked for, except any that an order of spins or orbitals brings, so the crystal may be unstable against one.", "The hull is built from a list of measured and predicted phases of these elements, in the same method. Most of those were relaxed by a learned potential and then loosely by DFT, which in a few left the potential's cell as it was.", "The energies of the metals with a U, and of O₂, F₂ and Cl₂, each have a shift that is fitted to measured formation enthalpies.", "A label such as Br1 counts that element's sites, in the structure's order.", "Our list of phases has no other structure of this formula, so none was compared.", "Its gap is called direct or indirect in the zone of the magnetic cell, which is twice as large as the crystal's primitive cell and folds its bands.", "In our tests on five chlorides and bromides, the gap in r²SCAN with a U was up to 1.5 eV too narrow.", "r²SCAN+U+rVV10 can choose the wrong magnetic order, or give one to a crystal that really has none."], "caution": "Some of these results are doubtful; see the notes after them.", "values": {"formation_energy_eV_per_atom": -0.434, "energy_above_hull_meV_per_atom": 126, "band_gap_eV": 0.72, "gap_is_direct": true, "least_direct_gap_eV": 0.72, "density_g_per_cm3": 4.34, "volume_Å3_per_atom": 30.68, "magnetic_order": "antiferromagnetic", "kind_of_order_is_decided_in_this_method": true, "net_moment_μB_per_formula_unit": 0.0, "dimensions_of_bonding": 2, "is_polar": false, "nearest_neighbours_Å": {"Fe–Br": 2.3, "Pd–Br": 2.44}, "neighbours": {"Fe": "4 Br (2 at 2.30 and 2 at 2.44 Å) [FeBr₄ tetrahedron, angles 88 to 116°]", "Pd": "6 Br (2 at 2.44, 2 at 2.48 and 2 at 3.41 Å) [PdBr₄ square]", "Br1": "2 Pd at 2.48 Å (126° apart)", "Br2": "1 Fe at 2.30 Å and 1 Pd at 3.41 Å (Fe–Br–Pd 132°)", "Br3": "1 Fe at 2.44 Å and 1 Pd at 2.44 Å (Fe–Br–Pd 121°)"}, "lowest_mixture_of_other_formulas": [{"formula": "PdBr3", "space_group": "C2/c", "share_of_atoms": 0.571, "formation_energy_eV_per_atom": -0.351, "structure_is_by_analogy": true}, {"formula": "FeBr2", "space_group": "P-3m1", "share_of_atoms": 0.429, "formation_energy_eV_per_atom": -0.838, "structure_is_from": "the Materials Project"}], "energy_above_that_mixture_meV_per_atom": 126}, "structure": {"cell": {"a": 9.07, "b": 11.948, "c": 8.846, "beta": 116.34}, "sites": [["Fe", "4e", 0, 0.3963, 0.25], ["Pd", "4a", 0, 0, 0], ["Br", "4e", 0, 0.9067, 0.25], ["Br", "8f", 0.0123, 0.2838, 0.4657], ["Br", "8f", 0.2079, 0.4565, 0.8379]], "relaxed_in": "r²SCAN+U+rVV10 (U = 2.5 eV on Fe)", "before_relaxation": {"source": "a calculated one from the Alexandria database", "space_group": "C2/c", "cell": {"a": 9.25, "b": 14.254, "c": 8.4, "beta": 116.08}, "sites": [["Fe", "4e", 0, 0.3916, 0.25], ["Pd", "4a", 0, 0, 0], ["Br", "4e", 0, 0.9069, 0.25], ["Br", "8f", 0.0081, 0.2999, 0.4784], ["Br", "8f", 0.2044, 0.4837, 0.8417]]}}, "notes_on_the_results": {"notes": ["The crystal's relaxation moved far from the starting structure.", "Through its 4 Br, Fe shares corners with 4 Pd. Through its 6 Br, Pd shares corners with 4 Fe and 2 Pd (Pd–Br–Pd 126°).", "The strongest bonds, judged by their lengths, form layers, and the shortest contact between those is Pd–Br at 3.41 Å.", "The formation energy is relative to Fe's fitted energy, fcc Pd (ferromagnetic in r²SCAN+rVV10, unlike the real metal; the moments lower that metal by about 10 meV per Pd atom) and solid Br₂.", "Occupations of the d shells' natural orbitals, out of 1 for each spin, with U = 2.5 eV on Fe: Fe, majority 1.00 × 5 and minority 0.31, 0.27, 0.26, 0.14, 0.09."]}, "run_times": {"relaxation_and_ground_state": ["The learned potential PET-OMat, first guess at the structure, which DFT may not use (14 atoms): 13 s on 4 vCPUs (AMD EPYC).", "r²SCAN+U+rVV10 single point, 19 runs (spin-polarised): from 5 s (14 atoms, 45 k-points, light settings) to 20 s (28 atoms, 32 k-points, light settings) on 16 vCPUs (AMD EPYC), summing to 3.6 min.", "r²SCAN+U+rVV10 single point, 2 runs (14 atoms): 10 s (3×3×3 k-mesh, spin-polarised) and 10 s (45 k-points, light settings) on 4 vCPUs (AMD EPYC).", "r²SCAN+U+rVV10 relaxation, 5 runs (spin-polarised): from 9 s (14 atoms, 45 k-points, 2 steps) to 42 s (28 atoms, 48 k-points, 5 steps) on 16 vCPUs (AMD EPYC), summing to 92 s.", "r²SCAN+U+rVV10 single point with band energies, 2 runs (28 atoms, 48 k-points, spin-polarised): 25 s (bands at 5 k-points) and 52 s (bands at 70 k-points) on 16 vCPUs (AMD EPYC).", "Together these used 1.8 vCPU-hours."]}}